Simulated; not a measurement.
{"formula": "Mg2PdAu", "space_group": "P4/mmm", "property": "Bader charges", "method": {"name": "r²SCAN, with Bader's analysis of the density", "program": "our DFT code", "known_error": "In our tests on over 100 crystals, our DFT code's and VASP's mean charges of an element differed by 0.01 e in the median, and by about 0.3 e at most, in perchlorates, where our DFT code's match a calculation with all the electrons."}, "notes": ["A Bader charge is not an oxidation state: in a salt it's usually smaller, and in an alloy it also counts how the atoms share the space.", "Our own script averages the atoms' charges, and gives any maximum of the density on a bond between two like atoms of a non-metal or metalloid to those atoms.", "Electrons between the atoms, as in an electride, count as an atom's unless the density has a maximum there.", "The values leave out spin–orbit coupling."], "values": {"mean_charges_e": {"Mg": 1.6, "Pd": -1.63, "Au": -1.57}, "mean_basin_volumes_Å3": {"Mg": 5.6, "Pd": 26.7, "Au": 28.5}}, "structure": {"cell": {"a": 3.21, "c": 6.441}, "sites": [["Mg", "2g", 0, 0, 0.2403], ["Pd", "1c", 0.5, 0.5, 0], ["Au", "1d", 0.5, 0.5, 0.5]], "relaxed_in": "r²SCAN", "starting_structure": "a calculated one from the Open Quantum Materials Database"}, "ground_state": {"method": "r²SCAN", "program": "our DFT code", "energy_above_hull_meV_per_atom": 1, "magnetic_order": "none"}, "run_times": {"this_property": ["Our DFT code, r²SCAN single point with Bader charges (4 atoms, 3,150 k-points): 18 s on 4 vCPUs (AMD EPYC)."]}}